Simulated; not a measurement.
{"reaction": "AsH2(tBu) + NH3 → AsH2(NH2) + isobutane", "what": "Exchange of tBu in (tert-butyl)arsine with NH3, in the gas", "ligands": {"tBu": "tert-butyl", "NH2": "amido"}, "about": "Each species is calculated as one uncharged molecule in vacuum, in its lowest form found, whatever its form in a real solid, liquid or vapour. Molecules are chosen to fill series, and some have never been made.", "series": ["Exchange of tBu in AsH2(tBu) with a co-reactant, in the gas"], "method": {"program": "The DFT code, in Gaussian basis sets, with all electrons and scalar relativity (X2C).", "structures": "Shapes, conformers and spins were searched with the learned potential OrbMol-v2. The lowest few of each spin were then relaxed in PBE0-D3(BJ), which also gave the harmonic vibrations. That used x2c-TZVPPall on C and H, and the energies' basis on other atoms.", "energies": "Single points on those structures, each with a search for lower electronic states, in x2c-TZVPPall (quadruple zeta from K on) with added diffuse functions, and with no counterpoise correction. Open shells are unrestricted, and so is a singlet where that lowers it. Each species has the spin that is lowest in ωB97M-V, which is the main method. ωB97M(2) is a double hybrid.", "CCSD(T)": "On restricted Hartree–Fock orbitals, in x2c-TZVPPall, plus MP2's change on going to x2c-QZVPPall with added diffuse functions. Hf to Hg instead have cc-pwCVTZ-PP and cc-pwCVQZ-PP, with core potentials. The valence is correlated, with any shells just under it, and the rest is frozen. It isn't extrapolated to a complete basis.", "thermal_terms": "An ideal gas at 1 bar, of rigid rotors with PBE0-D3(BJ)'s unscaled harmonic vibrations. The entropy of modes under about 100 cm⁻¹ is damped by Grimme's formula. Only one conformer counts, so entropies and free energies of floppy molecules are rough. All the methods share these terms, and the spin–orbit shift.", "charges_and_bond_orders": "Intrinsic charges and spin populations come from the DFT code's own form of intrinsic atomic orbitals, and bond orders are Wiberg–Mayer indices in similar orbitals.", "spin_orbit_coupling": "Only degenerate radicals' first-order lowering is counted, from their PBE0 orbitals, or for a free atom from the DFT code's built-in PBE atom."}, "check_against_measurements": "This reaction counts as unchecked, as the check had too few cases like it. On 30 measured exchange enthalpies (nearly all the mean, per ligand, of replacing all of a centre's halides, methyls or hydrides with HF or water), ωB97M-V is off by a mean of 5 kJ/mol (11%), and passes the marks that were set beforehand.", "check_of_the_search": "Of 139 random reactions that were searched again, with 2.5 times the effort and other random starts, 0 of 263 species and 2 of 32 saddles came out over 4 kJ/mol lower. The largest fall in a barrier was 41 kJ/mol (13%). The reaction enthalpies moved by a mean of 0.1 kJ/mol (0.04%). That leaves out 1 whose repeat hadn't ended.", "products_less_reactants": {"enthalpy_at_298_K_kJ_per_mol": {"ωB97M-V": 14.3, "PBE0-D3(BJ)": 15.8, "r²SCAN-D4": 14.7, "ωB97M(2)": 16.5, "CCSD(T)": 20.6}, "agreement": "The 5 values agree on its sign. They span 6 kJ/mol, or 45% of ωB97M-V's.", "its_parts_kJ_per_mol": {"ωB97M-V electronic energy": 12.9, "spin–orbit shift": 0.0, "PBE0-D3(BJ) zero-point energy": 4.3, "heating to 298 K": -2.9}, "PBE0-D3(BJ)_entropy_at_298_K_J_per_mol_K": 18, "ωB97M-V_Gibbs_energy_at_1_bar_kJ_per_mol": {"298 K": 9, "500 K": 5, "700 K": 3}, "D3(BJ)_dispersion's_part_of_PBE0's_value_kJ_per_mol": 8.1}, "barrier": {"path": "One step, in the reactant's spin, in which one molecule of the co-reactant binds to the centre, and passes a hydrogen to the leaving ligand's donor atom. No other mechanism was searched, and one may be faster. Any complex of the two reactants isn't calculated here. Where a Lewis acid meets a base such as NH3 or H2O, the barrier from their complex can be higher by 100 kJ/mol or more.", "search": "It's the lowest found in 16 tries with the learned potential OrbMol-v2, refined in PBE0-D3(BJ). Only the potential's own saddle, which lies close by, was followed downhill to both sides.", "check_against_measurements": "This kind of step is unchecked, as the check had no such case. A check on 9 measured activation energies (of β-hydride elimination from alkyls of B, Al and Ga, and of the decay of SiH4, Si2H6 and GeH4) missed its marks, as only 5 gave a saddle in PBE0. With ωB97M-V added for such saddles, 9 of the same cases give one, and ωB97M-V is off by a mean of 10 kJ/mol (6.3%), and most on Si2H6, whose saddle lies under its products. Its changes between like molecules are 83% off, and too few are clear for a verdict.", "from_the_separate_reactants_to_the_saddle_without_tunnelling": {"enthalpy_at_298_K_kJ_per_mol": {"ωB97M-V": 268.3, "PBE0-D3(BJ)": 247.8, "r²SCAN-D4": 245.3, "ωB97M(2)": 273.1, "CCSD(T)": 273.9}, "agreement": "The 5 values agree on its sign. They span 29 kJ/mol, or 11% of ωB97M-V's.", "its_parts_kJ_per_mol": {"ωB97M-V electronic energy": 277.2, "spin–orbit shift": 0.0, "PBE0-D3(BJ) zero-point energy": -4.6, "heating to 298 K": -4.3}, "PBE0-D3(BJ)_entropy_at_298_K_J_per_mol_K": -144, "ωB97M-V_Gibbs_energy_at_1_bar_kJ_per_mol": {"298 K": 311, "500 K": 341, "700 K": 371}, "D3(BJ)_dispersion's_part_of_PBE0's_value_kJ_per_mol": -9.2}, "saddle_in_PBE0-D3(BJ)": {"imaginary_wavenumber_cm⁻¹": 641, "breaking": [{"bond": "N–H", "length_Å": 1.102, "order": 0.65}, {"bond": "As–C", "length_Å": 2.647, "order": 0.3}], "forming": [{"bond": "C–H", "length_Å": 1.731, "order": 0.18}, {"bond": "As–N", "length_Å": 2.02, "order": 0.62}], "moving_hydrogen's_intrinsic_charge_e": 0.3, "centre's_intrinsic_charge_e": 0.37, "atoms_Å": "As 0.000 0.000 0.000; H -0.555 0.027 1.409; H 1.415 -0.420 0.556; C -2.594 -0.433 -2.144; C -2.529 -0.461 -0.631; C -3.494 -1.501 -0.075; C -2.895 0.893 -0.070; H -1.906 0.307 -2.564; H -3.603 -0.174 -2.508; H -2.346 -1.404 -2.590; H -3.436 -1.569 1.016; H -4.541 -1.253 -0.322; H -3.314 -2.505 -0.479; H -2.213 1.682 -0.410; H -3.907 1.200 -0.382; H -2.886 0.900 1.025; N -0.270 -1.987 -0.247; H -1.315 -1.672 -0.399; H -0.078 -2.569 0.560; H 0.190 -2.368 -1.068"}}, "rates": {"method": "Transition-state theory for this one path, with no tunnelling or recrossing, for a free precursor molecule in 100 Pa of the co-reactant. It's capped where the step or its reverse would outrun the collisions of hard spheres 5 Å across. Where the two bind by over about 90 kJ/mol, most of the precursor can be held as their complex, and reacts more slowly than this. It's the forward rate alone, in the high-pressure limit, so a small molecule at a reactor's pressure can be far slower, and a surface far faster. The rates aren't checked against measurements, and an error of 10 kJ/mol changes one 8-fold at 300 °C. The methods share their entropies, whose error can be tenfold too, and isn't in the spread.", "200 °C": {"log10_of_the_rate_per_s": {"ωB97M-V": -27.3, "PBE0-D3(BJ)": -25.0, "r²SCAN-D4": -24.7, "ωB97M(2)": -27.8, "CCSD(T)": -27.9}, "spread_across_methods_in_powers_of_ten": 3.2, "in_ωB97M-V": {"set_by": "the saddle", "ΔH_kJ_per_mol": 269, "log10_of_the_prefactor_of_exp(−ΔH/RT)_per_s": 2.4}}, "300 °C": {"log10_of_the_rate_per_s": {"ωB97M-V": -22.0, "PBE0-D3(BJ)": -20.2, "r²SCAN-D4": -19.9, "ωB97M(2)": -22.5, "CCSD(T)": -22.6}, "spread_across_methods_in_powers_of_ten": 2.6, "in_ωB97M-V": {"set_by": "the saddle", "ΔH_kJ_per_mol": 269, "log10_of_the_prefactor_of_exp(−ΔH/RT)_per_s": 2.5}}, "400 °C": {"log10_of_the_rate_per_s": {"ωB97M-V": -18.4, "PBE0-D3(BJ)": -16.8, "r²SCAN-D4": -16.6, "ωB97M(2)": -18.7, "CCSD(T)": -18.8}, "spread_across_methods_in_powers_of_ten": 2.2, "in_ωB97M-V": {"set_by": "the saddle", "ΔH_kJ_per_mol": 270, "log10_of_the_prefactor_of_exp(−ΔH/RT)_per_s": 2.6}}}, "species": [{"species": "AsH2(tBu)", "name": "(tert-butyl)arsine", "formula": "C4H11As", "spin": "singlet", "starts_relaxed": {"by the learned potential": 24, "by DFT, until clearly higher": 1}, "in_PBE0-D3(BJ)": {"bonds_to_the_centre": [{"ligand": "H", "count": 2, "distances_Å": {"As–H": 1.522}, "bond_order": 0.98, "relaxed_force_constant_N_per_m": 277, "ligand's_intrinsic_charge_e": -0.03}, {"ligand": "tBu", "count": 1, "distances_Å": {"As–C": 1.999}, "bond_order": 0.93, "relaxed_force_constant_N_per_m": 210, "ligand's_intrinsic_charge_e": -0.1}], "angles_degrees": {"C–As–H": [96], "H–As–H": [92]}, "centre's_charge_e": {"intrinsic": 0.17, "Bader": 0.78}, "dipole_moment_D": 1.11, "highest_filled_level_eV": -7.02, "orbital_gap_eV": 6.68, "zero_point_energy_kJ_per_mol": 359.8, "entropy_at_298_K_J_per_mol_K": 355, "strongest_harmonic_infrared_bands_[cm⁻¹,km/mol]": [[2172, 100], [2185, 114], [3022, 61], [3030, 48], [3098, 67]], "atoms_Å": "As 0.000 0.000 0.000; H 0.376 1.442 -0.311; H -0.276 0.331 1.460; C -1.885 0.188 -2.120; C -1.900 0.164 -0.598; C -2.628 -1.076 -0.098; C -2.561 1.420 -0.056; H -1.357 1.064 -2.503; H -2.910 0.225 -2.503; H -1.408 -0.703 -2.534; H -2.644 -1.121 0.993; H -3.667 -1.064 -0.444; H -2.166 -1.994 -0.469; H -2.046 2.321 -0.394; H -3.599 1.477 -0.402; H -2.571 1.428 1.036"}}, {"species": "NH3", "name": "ammonia", "formula": "H3N", "smiles": "N", "spin": "singlet"}, {"species": "AsH2(NH2)", "name": "aminoarsine", "formula": "H4AsN", "spin": "singlet", "starts_relaxed": {"by the learned potential": 24, "by DFT, until clearly higher": 3}, "in_PBE0-D3(BJ)": {"bonds_to_the_centre": [{"ligand": "H", "count": 1, "distances_Å": {"As–H": 1.533}, "bond_order": 0.95, "relaxed_force_constant_N_per_m": 257, "ligand's_intrinsic_charge_e": -0.06}, {"ligand": "H", "count": 1, "distances_Å": {"As–H": 1.52}, "bond_order": 0.97, "relaxed_force_constant_N_per_m": 279, "ligand's_intrinsic_charge_e": -0.03}, {"ligand": "NH2", "count": 1, "distances_Å": {"As–N": 1.856}, "bond_order": 0.96, "relaxed_force_constant_N_per_m": 277, "ligand's_intrinsic_charge_e": -0.28}], "angles_degrees": {"H–As–H": [91], "H–As–N": [95, 101]}, "centre's_charge_e": {"intrinsic": 0.37, "Bader": 1.06}, "dipole_moment_D": 1.23, "highest_filled_level_eV": -7.53, "orbital_gap_eV": 6.96, "zero_point_energy_kJ_per_mol": 109.4, "entropy_at_298_K_J_per_mol_K": 273, "strongest_harmonic_infrared_bands_[cm⁻¹,km/mol]": [[572, 129], [819, 32], [1010, 27], [2118, 171], [2188, 119]], "atoms_Å": "As 0.000 0.000 0.000; H 0.717 -1.212 0.605; H 1.125 0.923 0.440; N -1.149 0.458 1.383; H -0.820 0.201 2.303; H -2.055 0.036 1.237"}}, {"species": "isobutane", "name": "isobutane", "formula": "C4H10", "smiles": "CC(C)C", "spin": "singlet"}], "run_times": ["search over shapes, conformers and spins, with the learned potential OrbMol-v2, 4 runs (4 to 16 atoms): 11 to 69 s each on 4 vCPUs (AMD EPYC).", "PBE0-D3(BJ) relaxations and vibrations, in the DFT code (16 atoms): 43 s on 8 vCPUs (AMD EPYC).", "single points in four functionals, with PBE0's charges and bond orders, in the DFT code, 2 runs (16 to 20 atoms): 44 to 104 s each on 8 vCPUs (AMD EPYC).", "PBE0-D3(BJ) relaxations and vibrations, in the DFT code, 3 runs (4 to 14 atoms): 7 to 71 s each on 4 vCPUs (AMD EPYC).", "single points in four functionals, with PBE0's charges and bond orders, in the DFT code, 3 runs (4 to 14 atoms): 15 to 52 s each on 4 vCPUs (AMD EPYC).", "CCSD(T) in a triple-zeta basis, and MP2 in a quadruple-zeta one, in the DFT code, 3 runs (14 to 20 atoms): 26 to 306 s each on 16 vCPUs (AMD EPYC).", "CCSD(T) in a triple-zeta basis, and MP2 in a quadruple-zeta one, in the DFT code (4 atoms): 3 s on 4 vCPUs (AMD EPYC).", "CCSD(T) in a triple-zeta basis, and MP2 in a quadruple-zeta one, in the DFT code (6 atoms): 6 s on 8 vCPUs (AMD EPYC).", "search for the saddle point, with the learned potential OrbMol-v2 (20 atoms): 434 s on 4 vCPUs (AMD EPYC).", "PBE0-D3(BJ) saddle search and vibrations, in the DFT code (20 atoms): 100 s on 8 vCPUs (AMD EPYC)."]}